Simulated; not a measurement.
{"formula": "RbTlHgCl6", "space_group": "P312", "property": "Bader charges", "method": {"name": "r²SCAN+rVV10, with Bader's analysis of the density", "program": "our DFT code", "known_error": "In our tests on over 100 crystals, our DFT code's and VASP's mean charges of an element differed by 0.01 e in the median, and by about 0.3 e at most, in perchlorates, where our DFT code's match a calculation with all the electrons."}, "notes": ["A Bader charge is not an oxidation state: in a salt it's usually smaller, and in an alloy it also counts how the atoms share the space.", "Our own script averages the atoms' charges, and gives any maximum of the density on a bond between two like atoms of a non-metal or metalloid to those atoms.", "The values leave out spin–orbit coupling.", "The remaining notes are on the crystal's structure and ground state.", "The gap of a halide in r²SCAN+rVV10 is typically 25 to 35% too narrow, by our tests."], "values": {"mean_charges_e": {"Rb": 0.89, "Tl": 1.41, "Hg": 0.97, "Cl": -0.54}, "mean_basin_volumes_Å3": {"Rb": 29.1, "Tl": 17.7, "Hg": 19.8, "Cl": 33.5}}, "structure": {"cell": {"a": 6.834, "c": 7.016}, "sites": [["Rb", "1a", 0, 0, 0], ["Tl", "1d", "1/3", "2/3", 0.5], ["Hg", "1f", "2/3", "1/3", 0.5], ["Cl", "6l", 0.0076, 0.3773, 0.2826]], "relaxed_in": "r²SCAN+rVV10", "starting_structure": "a calculated one from the Alexandria database"}, "ground_state": {"method": "r²SCAN+rVV10", "program": "our DFT code", "energy_above_hull_meV_per_atom": 31, "magnetic_order": "none"}, "notes_on_the_results": {"notes": ["The basins leave out 6% of the cell, where the density is under 0.001 electrons per bohr³."]}, "run_times": {"this_property": ["Our DFT code, r²SCAN+rVV10 single point with Bader charges (9 atoms, 150 k-points): 33 s on 4 vCPUs (Intel Xeon)."]}}